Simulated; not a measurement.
{"formula": "ZnAs", "space_group": "Pbca", "property": "the gap in a hybrid that is tuned to an exact condition in this crystal", "method": {"name": "an optimally tuned hybrid, starting from the crystal as relaxed in r²SCAN", "program": "Our DFT code; Quantum ESPRESSO 7.5 and the patched development version 8.0dev_s227 for the tuning; Wannier90 4.0.3", "run_in": "an optimally tuned hybrid with spin–orbit coupling", "in_general": "It is a PBE-based variant of Wing et al.'s hybrid (arXiv:2012.03278). Exact exchange has a share 1/ε∞ at long range. At short range it is tuned until removing an electron from a valence Wannier function costs its level's depth. Elements beyond Ni bring spin–orbit coupling. On 16 simple solids' measured cells, ours missed measured gaps by 0.13 eV on average, 0.4 at worst, allowing for omitted zero-point motion. Quantum ESPRESSO gives the energies, Wannier90 the function, pydefect the images' term and our DFT code the bands. Our own scripts find the share and the function's level and spread, and take spin–orbit coupling and off-mesh edges from a simpler hybrid.", "caveats": ["With r²SCAN's permittivity in place of a hybrid's, this version's gaps lay 0.1 eV under the published method's on average in 16 solids, and 0.3 eV under at most."]}, "notes": ["The crystal as relaxed in r²SCAN was calculated, with no atom moved, in a hybrid based on PBE whose share of exact exchange changes smoothly with the distance between electrons, from one value to another, and is half-way at 1.3 Å. That distance, set by a range parameter of 0.2 per bohr, is held fixed. Quantum ESPRESSO and Wannier90 tuned the share, and our DFT code gave the bands.", "The share at short range was tuned on a Wannier function of the topmost isolated valence bands (2.5 per formula unit), the one whose mean level was highest in a first trial. Its centre is at As, and its spread is 4.49 Å²."], "structure": {"cell": {"a": 5.676, "b": 7.24, "c": 7.563}, "sites": [["Zn", "8c", 0.0361, 0.1149, 0.1333], ["As", "8c", 0.1367, 0.5738, 0.8991]], "relaxed_in": "r²SCAN", "starting_structure": "a measured one from the Crystallography Open Database"}, "values": {"band_gap_by_the_optimally_tuned_hybrid_in_eV": 0.81, "excess_of_the_least_direct_gap_over_the_band_gap_by_the_optimally_tuned_hybrid_in_eV": 0.45, "tuned_share_of_exact_exchange_at_short_range_in_%": 23.3, "spread_of_the_Wannier_function_that_it's_tuned_on_in_Å²": 4.49}, "notes_on_the_results": {"notes": ["At long range the share is 6.1%, the inverse of the electronic permittivity, which by perturbation theory in r²SCAN is 16.5, the mean of the principal values 15.3, 15.8 and 18.3.", "In exact theory, taking an electron out of the highest filled level costs just that level's depth. A solid's bands are too spread out to show whether a hybrid obeys this, so it is asked of the function. In a cell of 64 atoms, with 0.12 eV added for the hole's periodic images, taking the electron out cost 0.02 eV more than the depth at a share of 22%, and 0.03 eV less than the depth at a share of 26%. A straight line through those gives the tuned share, 23.3%. An error of a tenth in the images' term would move that by 0.9 points.", "Band gap in the tuned hybrid, with spin–orbit coupling: 0.81 eV, indirect, from a point near k = (0.45, 0, 0) to a point near k = (0.28, 0.24, 0.12). At their nearest, the two edges' k-points lie 0.30 Å⁻¹ apart. The least direct gap is 1.26 eV, at a point near k = (0.47, 0, 0). Without the coupling the band gap is the same. The change that the coupling makes was found on a coarser k-mesh. Here k is in the reciprocal axes of the conventional cell."]}, "run_times": {"this_calculation": ["Our DFT code, r²SCAN DFPT permittivity and Born charges with their ground state (16 atoms, 72 k-points, 336-point k-mesh for the density and further k-points of its own for the field's response): 2.2 min on 16 vCPUs (Intel Xeon).", "pydefect, image-charge correction: 2 s on 4 vCPUs (AMD EPYC).", "Our DFT code, PBE-based global hybrid single point, 2 runs (16 atoms): 26 s (3×3×3 k-mesh) and 2.0 min (54 k-points) on 16 vCPUs (AMD EPYC).", "Our DFT code, PBE-based global hybrid single point with band energies, 2 runs (16 atoms, bands at 8 k-points): 82 s (3×3×3 k-mesh) and 5.3 min (54 k-points) on 16 vCPUs.", "Our DFT code, range-separated hybrid single point, 2 runs (16 atoms): 26 s (3×3×3 k-mesh) and 78 s (54 k-points) on 16 vCPUs.", "Our DFT code, r²SCAN+SOC single point with band energies (16 atoms, 48 k-points, with a search for the band edges over many further k-points): 28 s on 16 vCPUs (AMD EPYC).", "Our DFT code, PBE-based global hybrid+SOC single point (16 atoms, 3×3×3 k-mesh): 4.7 min on 16 vCPUs (AMD EPYC).", "Our DFT code, PBE-based global hybrid+SOC single point with band energies (16 atoms, 3×3×3 k-mesh, bands at 3 k-points): 13 min on 16 vCPUs (Intel Xeon)."]}}